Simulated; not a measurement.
{"formula": "EuTc(PO4)2", "space_group": "C2/m", "property": "band gap", "method": {"name": "HSE06, without phonons or spin–orbit coupling", "program": "dft", "known_error": "In our tests HSE06 and r²SCAN disagreed on which magnets are half-metals, as on Co₂MnSi and Co₂FeSi, and we have no test of one spin's gap against measurement."}, "notes": ["HSE06 exaggerates a metal's splitting of the spins, and can make a half-metal of one that really has no such gap, or no moments.", "The calculation keeps the crystal's symmetry, so it could miss a gap that needs orbitals or charges to order, or atoms to pair.", "Spin–orbit coupling, which is left out, can open a gap in a partly filled 4d or 5d shell.", "The remaining notes are on the crystal's structure and ground state.", "r²SCAN can make the volume of a compound of divalent Eu 5% too small.", "r²SCAN can give a metal moments that are too large, or that the real one lacks, and can choose the wrong order."], "caution": "The crystal's structure or ground state is in some doubt; see the notes after the results.", "structure": {"cell": {"a": 8.013, "b": 5.269, "c": 7.254, "beta": 93.06}, "sites": [["Eu", "2a", 0, 0, 0], ["Tc", "2c", 0, 0, 0.5], ["P", "4i", 0.3677, 0, 0.7209], ["O", "4i", 0.2438, 0, 0.5542], ["O", "4i", 0.2967, 0, 0.91], ["O", "8j", 0.0205, 0.2587, 0.2925]], "relaxed_in": "r²SCAN", "starting_structure": "a calculated one from the Open Quantum Materials Database"}, "values": {"band_gap_eV": 0.0, "gap_of_one_spin_eV": 4.27}, "ground_state": {"method": "r²SCAN", "program": "dft", "energy_above_hull_meV_per_atom": 0, "band_gap_eV": 0.0, "magnetic_order": "ferrimagnetic", "kind_of_order_is_decided_in_this_method": false}, "notes_on_the_results": {"notes": ["The bands touch, cross or nearly do, so any gap is under 0.05 eV.", "The band edges aren't followed once the gap has closed, so how far the bands overlap or have crossed is unknown.", "It is a half-metal in HSE06: the minority spin has a gap of 4.27 eV, with the Fermi level about 2.4 eV above the gap's lower edge.", "In r²SCAN it is a half-metal too.", "The remaining notes are on the crystal's structure and ground state.", "The magnetic order is undecided, since the lowest states are too close to rank with confidence.", "r²SCAN puts europium's filled 4f states too high, which often closes a gap, and then makes its magnetic order unreliable. In that functional the crystal's electrons nearly fill whole bands, so the real one may well be a semiconductor."]}, "run_times": {"this_property": ["HSE06 single point with band energies, 2 runs (12 atoms, 108 k-points, bands at 7 k-points, spin-polarised): 38 to 47 s each on 16 vCPUs.", "PBEsol+U single point, 6 runs (12 atoms, 18 k-points, spin-polarised): 8 to 13 s each on 4 vCPUs (Intel Xeon), summing to 64 s.", "PBEsol+U search for the lowest filling of the orbitals (12 atoms, 18 k-points, spin-polarised, light settings): 21 s on 4 vCPUs (Intel Xeon).", "Together these used 28 vCPU-minutes."]}}